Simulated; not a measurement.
{"formula": "Co2P3O10", "space_group": "P-1", "property": "relaxed structure and formation energy", "method": {"name": "r²SCAN+U (U = 2.3 eV on Co)", "program": "dft", "known_error": "On oxides and halides with a U in our tests, it missed measured formation enthalpies by 0.03 eV per atom and volumes by 1% on average. Its competing phases and elements may have used any of our builds. Put on one zero, their energies agreed within 0.13 meV per atom in nine of ten, but about one magnetic run in fifty ended in another state."}, "notes": ["The hull is built from a list of measured and predicted phases of these elements, in the same method. Most of those were relaxed by a learned potential and then loosely by DFT, which in a few left the potential's cell as it was.", "The energies of the metals with a U, and of O₂, F₂ and Cl₂, each have a shift that is fitted to measured formation enthalpies.", "A label such as Co1 counts that element's sites, in the structure's order.", "The formation energy is relative to Co's fitted energy, black P (measured enthalpies usually start from red P or else from white P, which lies higher) and O₂'s fitted energy.", "In our tests on oxides, the gap in r²SCAN with a U missed measured ones by 0.5 eV on average, and was about as often too wide as too narrow.", "r²SCAN+U can choose the wrong magnetic order, or give one to a crystal that really has none."], "caution": "Some of these results are doubtful; see the notes after them.", "structure": {"cell": {"a": 7.734, "b": 7.763, "c": 9.861, "alpha": 88.29, "beta": 116.52, "gamma": 118.84}, "sites": [["Co", "2i", 0.2905, 0.284, 0.494], ["Co", "2i", 0.2945, 0.8152, 0.012], ["P", "2i", 0.1693, 0.5459, 0.2444], ["P", "2i", 0.1846, 0.9308, 0.2569], ["P", "2i", 0.2029, 0.0832, 0.7508], ["O", "2i", 0.0664, 0.1141, 0.8246], ["O", "2i", 0.0734, 0.6386, 0.8225], ["O", "2i", 0.0451, 0.8905, 0.627], ["O", "2i", 0.1621, 0.7286, 0.3086], ["O", "2i", 0.333, 0.5145, 0.3848], ["O", "2i", 0.2377, 0.5996, 0.1214], ["O", "2i", 0.2474, 0.9583, 0.1295], ["O", "2i", 0.3137, 0.2719, 0.7015], ["O", "2i", 0.3401, 0.1004, 0.3977], ["O", "2i", 0.3813, 0.0604, 0.898]], "relaxed_in": "r²SCAN+U (U = 2.3 eV on Co)", "before_relaxation": {"source": "a calculated one from the Materials Project", "space_group": "P-1", "cell": {"a": 7.856, "b": 8.077, "c": 9.511, "alpha": 97.69, "beta": 111.2, "gamma": 113.16}, "sites": [["Co", "2i", 0.1728, 0.2563, 0.4573], ["Co", "2i", 0.2983, 0.7074, 0.0325], ["P", "2i", 0.1389, 0.5503, 0.2688], ["P", "2i", 0.1696, 0.9174, 0.2448], ["P", "2i", 0.2238, 0.1365, 0.7673], ["O", "2i", 0.075, 0.1536, 0.8476], ["O", "2i", 0.1018, 0.5699, 0.8259], ["O", "2i", 0.1258, 0.9309, 0.6674], ["O", "2i", 0.1881, 0.7676, 0.338], ["O", "2i", 0.2269, 0.496, 0.4125], ["O", "2i", 0.2381, 0.5471, 0.1559], ["O", "2i", 0.2394, 0.8966, 0.1163], ["O", "2i", 0.2559, 0.2831, 0.6819], ["O", "2i", 0.2842, 0.1104, 0.3668], ["O", "2i", 0.4278, 0.1941, 0.9189]]}}, "values": {"formation_energy_eV_per_atom": -2.068, "energy_above_hull_meV_per_atom": 52, "band_gap_eV": 0.51, "gap_is_direct": false, "least_direct_gap_eV": 0.54, "density_g_per_cm3": 2.73, "volume_Å3_per_atom": 15.03, "magnetic_order": "antiferromagnetic", "kind_of_order_is_decided_in_this_method": false, "net_moment_μB_per_formula_unit": 0.0, "dimensions_of_bonding": 3, "is_polar": false, "nearest_neighbours_Å": {"P–O": 1.48, "Co–O": 1.83}, "neighbours": {"Co1": "5 O at 1.98 to 2.23 Å [CoO₅ trigonal bipyramid]", "Co2": "5 O at 1.83 to 2.16 Å [CoO₅ trigonal bipyramid]", "P1, P2 and P3": "4 O at 1.48 to 1.63 Å", "O1 and O4": "2 P at 1.58 to 1.63 Å (130 to 134° apart)", "O2, O3, O6, O7, O8 and O9": "1 P at 1.48 to 1.54 Å and 1 Co at 1.83 to 2.00 Å (P–O–Co 126 to 138°)", "O5 and O10": "1 P at 1.51 to 1.57 Å and 2 Co at 1.93 to 2.23 Å"}, "shortest_distances_of_other_pairs_Å": {"Co–Co": 3.2}, "lowest_mixture_of_other_formulas": [{"formula": "CoP2O6", "space_group": "C2/c", "share_of_atoms": 0.6, "formation_energy_eV_per_atom": -2.231, "structure_is_from": "the Materials Project"}, {"formula": "Co2P2O7", "space_group": "P2_1/c", "share_of_atoms": 0.367, "formation_energy_eV_per_atom": -2.133, "structure_is_from": "the Materials Project"}, {"formula": "O2", "share_of_atoms": 0.033}], "energy_above_that_mixture_meV_per_atom": 52}, "notes_on_the_results": {"notes": ["DFT reaches this structure both by itself and after a learned potential has taken the relaxation's first steps. No distortion of lower symmetry was looked for, except any that an order of spins or orbitals brings, so the crystal may be unstable against one.", "The crystal's relaxation moved far from the starting structure.", "Through its 5 O, each Co shares an edge with 1 Co, and corners with 5 P. Through their 4 O, P1 and P3 each share corners with 4 Co and 1 P (P–O–P 130 to 134°). Through its 4 O, P2 shares corners with 2 Co and 2 P (P–O–P 130 to 134°).", "Another structure of this formula, one from the Materials Project in space group P2_1/m, lies 26 meV per atom below the crystal. That structure has a formation energy of −2.094 eV per atom and 11.4 Å³ per atom, and is listed with 30 atoms in its primitive cell. On its own mesh of k-points, that structure's gap is 0.3 eV in r²SCAN+U (a full calculation may find another magnetic order, and a gap that differs by about 1 eV).", "Occupations of the d shells' natural orbitals, out of 1 for each spin, with U = 2.3 eV on Co: Co1, majority 1.00 × 3, 0.99 × 2 and minority 1.00, 0.98, 0.11, 0.07, 0.06; Co2, majority 1.00 × 2, 0.99 × 3 and minority 1.00, 0.35, 0.22, 0.18, 0.14.", "The electrons with a U may settle in several states, and this is the lowest that a search found in this cell.", "The band gap is indirect, from the zone-boundary point k = (0.5, −0.5, 0) to Γ. The least direct gap lies at a point near k = (0.24, −0.5, 0.07). Here k is in the reciprocal axes of the conventional cell."]}, "run_times": {"relaxation_and_ground_state": ["The learned potential PET-OMat, first guess at the structure, which DFT may not use (30 atoms): 12 s on 4 vCPUs (AMD EPYC).", "r²SCAN+U single point, 56 runs: from 12 s (30 atoms, 48 k-points, light settings) to 91 s (30 atoms, 100 k-points, spin-polarised) on 16 vCPUs (AMD EPYC), summing to 33 min.", "r²SCAN+U search for the lowest filling of the orbitals, 3 runs (30 atoms, 8 k-points, spin-polarised, light settings): 84 s to 14 min each on 4 vCPUs (AMD EPYC), summing to 21 min.", "r²SCAN+U relaxation, 9 runs (spin-polarised): from 17 s (30 atoms, 3×3×3 k-mesh, 2 steps) to 6.9 min (30 atoms, 48 k-points, 29 steps) on 16 vCPUs (AMD EPYC), summing to 19 min.", "r²SCAN+U single point with band energies, 2 runs (30 atoms, 100 k-points, spin-polarised): 1.8 min (bands at 60 k-points) and 2.9 min (bands at 197 k-points) on 16 vCPUs (AMD EPYC).", "Together these used 16 vCPU-hours."]}}